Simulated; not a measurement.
{"step": "MoO(NH3)* → MoO* + NH3*", "face": "β-Mo₂N(001)", "about": "Part of a network of reactions for the thermal atomic layer deposition of Mo2N on itself. The slab was cut from the crystal at rev-vdW-DF2's lattice (a = 4.244, c = 7.987 Å), and is 10.3 Å thick, with its lowest 67% of atoms held and Mo and N outermost. In rev-vdW-DF2 it had the lowest surface energy of 12 endings with the film's own formula, of 8 low-index faces that aren't polar, each in its smallest cell. In rev-vdW-DF2's tests of this slab with Cl, CO and an adatom, a finer k-mesh than the energies' moved an energy of adsorption by up to 0.03 eV (1.3%), a wider cell (where the site was the same) by 0.01 eV (0.4%), and more held layers by 0.01 eV (0.6%), where the percentages are of those energies' mean size. In rev-vdW-DF2 3.5% of the bulk crystal's phonon modes are imaginary, down to 125i cm⁻¹, so it may distort, though this slab didn't. By that functional's static energies this ending would take up more N wherever the film is stable, so a lone fragment here binds to a face that would probably be partly covered. Vibrations are taken on a rigid slab, so by the reduced mass the stretch of a bond to one of its N, other than H's, can be a quarter or more too low. The film is taken to be this form of the crystal, though it may grow in another, or be amorphous.", "method": "Plane-wave PAW DFT in our DFT code. rev-vdW-DF2 made the structures and vibrations, from starts that learned potentials proposed, and r²SCAN+rVV10, optB88-vdW and RPBE are single points on those structures. optB88-vdW is close kin to rev-vdW-DF2, so their agreement shows little, and RPBE has no dispersion, so it binds large fragments too weakly. A star marks what is adsorbed. Each fragment is alone in its cell on a clean face, where a film that grows is crowded and rough. Energies are electronic, with no zero-point energy unless they say so. The slab is Mo72N36, with its lowest 72 atoms held, in a cell of 1.08 nm² by 27.5 Å, with a dipole correction. Its k-mesh is 2×2 shifted for structures and 3×3 shifted for energies, which are extrapolated from a Gaussian smearing of 0.2 eV. Each energy had a search for lower electronic states. rev-vdW-DF2's also tested for a magnet, and the other methods have spin only where it found one. Wavenumbers are with the slab held still, so by the reduced mass the stretch of a bond to one of its atoms is too low, by up to about half where that atom is much the lighter. Reactants and products are each at their lowest found, and apart, from runs that aren't among those timed here. Atoms count as bonded within 1.22 times the sum of their covalent radii plus 0.1 Å, and hollows of different stacking aren't told apart.", "search": "The learned potential PET-MAD began 18 scans and 40 guesses with the bonds half made, and refined the lowest, which it also tried at 24 other places. Another learned potential climbed from 32 copies of the lowest tops. DFT tried 3 of the lowest paths, and a lower one may exist. Moves between sites and conformers are taken to be faster than the step. One calculator jumped between all these structures, which is the likely cause of any warning on its trajectory's energy.", "known_errors": ["Against 15 barriers of small molecules on Ru, Rh, Ir and NiAl, derived from measurements (three are those of functionals that match molecular beams, one of them RPBE), the mean absolute error was 0.41 eV (46% of the mean size) in rev-vdW-DF2, 0.50 (55%) in r²SCAN+rVV10, 0.35 (39%) in optB88-vdW and 0.16 (18%) in RPBE. On average rev-vdW-DF2 put the 7 from the gas 0.56 eV (77%) too low, the 5 splittings on the surface 0.29 eV (31%) too low and the 3 recombinations 0.28 eV (22%) too high. In rev-vdW-DF2, 29 differences between them of over 0.2 eV (0.87 on average) were 58% off, and 86% had the right sign. So rev-vdW-DF2 missed our pass mark (0.2 eV and 25%, with differences under 50% off and 85% right in sign). RPBE met it. Trends between faces are barely tested. No measured case had a halogen, a precursor or a large ligand, or was on Mo or a silicide.", "In all 26 whole reactions that were checked against tabulated enthalpies (of metal halides, carbonyls and RuO₄), all four methods put the way from the gaseous precursor to the film too far uphill, by a mean 1.6 to 1.9 eV a molecule (47% to 57% of the mean size). Their spread doesn't show this error, and how it's shared among the steps is unknown.", "A random 162 steps were searched again on PET-MAD alone, about three times as hard and from another seed. In rev-vdW-DF2 its top was over 0.1 eV lower (about 14% of a typical barrier) in 24, and that much higher in 11. Only 10 of the lower ones were converged saddles that lead to the products, and those were at most 0.5 eV lower.", "As a test of the program alone, VASP made r²SCAN+rVV10 single points on the same structures for 1099 steps of smaller fragments without spin. Its barriers differed from our DFT code's by a mean 0.004 eV (0.6% of their mean size), and by at most 0.03."], "outcome": "The top is a saddle that was converged on DFT's forces, with a negative curvature along its mode. DFT relaxations from its two sides gave the structures before and after it. Those could stop at 0.05 eV/Å, so either may be a shelf and no true minimum.", "top_above_the_reactants_eV": {"rev-vdW-DF2": 1.09, "r²SCAN+rVV10": 1.19, "optB88-vdW": 1.12, "RPBE": 1.18, "range": "0.10 eV, 9% of their mean size (0.10 eV without RPBE)"}, "reaction_energy_eV": {"rev-vdW-DF2": 0.16, "r²SCAN+rVV10": 0.23, "optB88-vdW": 0.19, "RPBE": 0.29, "range": "0.13 eV, 60% of their mean size (0.07 eV without RPBE)", "signs": "agree"}, "rates": {"about": "By transition-state theory, at kT/h over the highest in free energy of the top and the two sides, with no tunnelling, diffusion or count of equivalent paths. Where two fragments meet, a constant is per site, and is to be multiplied by both coverages. The adsorbate's atoms vibrate harmonically on a rigid slab, with imaginary modes and those under 50 cm⁻¹ raised to that, which understates the entropy of what is loosely bound.", "°C": [200, 300, 400], "forward": {"rev-vdW-DF2_zero_point_change_to_the_top_eV": -0.06, "rev-vdW-DF2_prefactor_over_the_top_at_300_°C_per_s": "9.3e+12", "log10_rate_constant_per_s": {"rev-vdW-DF2": [1.9, 3.9, 5.3], "r²SCAN+rVV10": [0.9, 3.1, 4.6], "optB88-vdW": [1.6, 3.7, 5.1], "RPBE": [1.0, 3.1, 4.6], "range": [1.0, 0.8, 0.7], "range_without_RPBE": [1.0, 0.8, 0.7]}}, "backward": {"rev-vdW-DF2_zero_point_change_to_the_top_eV": -0.06, "rev-vdW-DF2_prefactor_over_the_top_at_300_°C_per_s": "4.2e+12", "log10_rate_constant_per_s": {"rev-vdW-DF2": [3.2, 4.9, 6.1], "r²SCAN+rVV10": [3.0, 4.8, 6.0], "optB88-vdW": [3.3, 5.0, 6.2], "RPBE": [3.7, 5.3, 6.4], "range": [0.7, 0.5, 0.4], "range_without_RPBE": [0.3, 0.2, 0.2]}}}, "in_rev-vdW-DF2": {"apart": {"MoO(NH3)*": "Mo to 4 Mo; O to 1 Mo", "MoO*": "Mo to 4 Mo; O to 1 Mo", "NH3*": "N to 1 Mo"}, "along_the_path": {"before": {"eV_against_the_top_on_the_structures_mesh": -0.99, "parting_Mo1–N2_Å": 2.25, "bonded": "Mo to 4 Mo; O to 1 Mo"}, "top": {"eV_against_the_top_on_the_structures_mesh": 0.0, "parting_Mo1–N2_Å": 3.68, "bonded": "Mo to 4 Mo; O to 1 Mo"}, "after": {"eV_against_the_top_on_the_structures_mesh": -0.99, "parting_Mo1–N2_Å": 4.75, "bonded": "Mo to 4 Mo; N to 1 Mo; O to 1 Mo"}}, "at_the_top": {"bonds_to_the_slab_Å": {"Mo1–Mo(s)": [2.58, 2.59, 2.66, 2.75], "O6–Mo(s)": [2.03]}, "own_bonds_Å": {"N2–H3": 1.03, "N2–H4": 1.03, "N2–H5": 1.03, "Mo1–O6": 1.82}, "bader_charge_e": -0.49, "bader_charges_e": {"Mo1": 0.46, "N2": -1.08, "H3": 0.36, "H4": 0.36, "H5": 0.35, "O6": -0.94}, "work_function_eV": {"clean": 4.15, "with_it": 3.77}, "d_band_centre_of_the_bonded_atoms_when_clean_eV": -0.3, "largest_move_of_a_slab_atom_Å": 0.15, "wavenumbers_cm-1": "255i 106 112 123 133 159 166 239 306 381 427 693 1090 1548 1559 3235 3346 3408", "structure_Å": "Mo1 0.00 0.00 1.40; N2 2.04 3.00 2.03; H3 2.47 2.13 2.36; H4 1.21 3.17 2.62; H5 2.73 3.75 2.19; O6 -1.26 -1.27 1.76; Mo(s) 1.56 1.59 -0.21; Mo(s) -1.47 -1.47 -0.26; Mo(s) 1.50 -1.36 -0.20; Mo(s) -1.38 1.47 -0.21"}}, "doubts": ["Some of these results are doubtful; see the notes after them."], "notes_on_the_results": {"doubts": ["NH3* had the program's warning on its electronic state: density in vacuum."]}, "run_times": ["a search for a fragment's poses with the learned potential PET-MAD (114 atoms): 671 s on 16 vCPUs (AMD EPYC).", "a search for a step's saddles with the learned potential PET-MAD (114 atoms): 1,548 s on 16 vCPUs (Intel Xeon).", "rev-vdW-DF2 search for a saddle and its ends in our DFT code, with the learned potential PET-MAD choosing the steps, 2 runs (114 atoms): 1,072 to 1,174 s each on 16 vCPUs (AMD EPYC).", "rev-vdW-DF2 relaxation of a slab in our DFT code (108 atoms): 56 s on 16 vCPUs (AMD EPYC).", "rev-vdW-DF2 single point on a slab in our DFT code, with a search for lower electronic states, 3 runs (108 to 114 atoms): 31 to 1,653 s each on 16 vCPUs (AMD EPYC, Intel Xeon).", "r²SCAN+rVV10 single point on a slab in our DFT code, with a search for lower electronic states, 2 runs (108 to 114 atoms): 227 to 473 s each on 16 vCPUs (AMD EPYC, Intel Xeon).", "optB88-vdW single point on a slab in our DFT code, with a search for lower electronic states, 2 runs (108 to 114 atoms): 93 to 95 s each on 16 vCPUs (AMD EPYC, Intel Xeon).", "RPBE single point on a slab in our DFT code, with a search for lower electronic states, 2 runs (108 to 114 atoms): 122 to 274 s each on 16 vCPUs (Intel Xeon).", "searches for saddles and their ends with a learned potential, and not DFT (114 atoms): 27 s on one shared H100.", "rev-vdW-DF2 force constants of an adsorbate by finite differences in our DFT code (114 atoms): 883 s on 16 vCPUs (Intel Xeon)."]}